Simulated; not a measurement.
{"formula": "Ag2V3SeS6", "space_group": "Amm2", "property": "plasma frequency and Fermi velocity", "method": {"name": "r²SCAN", "program": "The DFT code and BoltzTraP2 26.3.1", "known_error": "In our tests on 28 metals, its plasma frequencies missed the measured ones by 13% in the median and were mostly too high, most of all in the magnets Fe and FeSn, at 1.7 and 2.6 times the measured."}, "notes": ["BoltzTraP2 interpolated the bands from 585 irreducible k-points. The sums over the Fermi surface are at 300 K, without spin–orbit coupling. The plasma frequency is Drude's, unscreened. All electrons are taken to have one mean free path λ, which isn't calculated. Correlations that make electrons heavier are left out.", "These are the figures of the magnetic order that is given, and can change much with that order."], "caution": "Some of these results are doubtful; see the notes after them.", "values": {"plasma_frequency_eV": 0.37, "rms_fermi_velocity_1e5_m_per_s": 1.81, "resistivity_times_mean_free_path_1e-16_ohm_m2": 849, "lowest_plasma_frequency_eV": 0.21, "highest_plasma_frequency_eV": 0.55, "resistivity_times_mean_free_path_along_best_axis_1e-16_ohm_m2": 503, "resistivity_times_mean_free_path_along_worst_axis_1e-16_ohm_m2": null}, "structure": {"cell": {"a": 7.806, "b": 9.693, "c": 5.603}, "sites": [["Ag", "4d", 0, 0.164, 0], ["V", "2b", 0.5, 0, 0.103], ["V", "4e", 0.5, 0.1714, 0.6058], ["Se", "2a", 0, 0, 0.4332], ["S", "4c", 0.3205, 0, 0.4378], ["S", "8f", 0.3137, 0.166, 0.9388]], "relaxed_in": "r²SCAN", "starting_structure": "a calculated one, made by putting other elements into a structure from the Materials Project or the Crystallography Open Database and relaxing it with the learned potential PET-OMat"}, "ground_state": {"method": "r²SCAN", "program": "dft", "energy_above_hull_meV_per_atom": 4, "magnetic_order": "antiferromagnetic"}, "notes_on_the_results": {"notes": ["The plasma frequency is 0.55 eV along a, 0.24 along b and 0.21 along c, with a root mean square of 0.37. On their own k-mesh, these sums have 0.028 states per eV and atom at the Fermi level.", "The resistivity times λ is 503 × 10⁻¹⁶ Ω m² along a, 1200 along b and 1400 along c, with a harmonic mean of 849. A product of over 999 isn't given as a value, since it is only rough, and the k-mesh's noise can make it far too low.", "In this method it has few carriers, whose number rests on a slight overlap of the bands, so these figures are only rough.", "The remaining notes are on the crystal's structure and ground state.", "The crystal's relaxation began in space group P-62m with 12 atoms in the primitive cell, and didn't keep that symmetry.", "DFT often gives a metal weak moments that the real one lacks, so this one's may not be real.", "Against the structure on which the magnetic orders were first compared, the lowest one's relaxation strains the crystal by up to 1.5% and shifts atoms by up to 0.29 Å.", "The ground state's bands, in r²SCAN, touch or overlap only slightly, and that functional can close a real gap."]}, "run_times": {"this_property": ["r²SCAN single point with band energies, 8 runs (24 atoms, 210 k-points, spin-polarised): from 1.7 min (bands at 40 k-points) to 4.2 min (bands at 320 k-points) on 16 vCPUs (AMD EPYC), summing to 27 min.", "BoltzTraP2, band interpolation and Boltzmann transport, 4 runs (24 atoms, 8 bands): from 2 s (96 irreducible k-points) to 4 s (585 irreducible k-points) on 4 vCPUs (AMD EPYC), summing to 12 s.", "Together these used 7.2 vCPU-hours."]}}